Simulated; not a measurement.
{"formula": "Ca3Cu3(AsO4)4", "space_group": "C2", "property": "relaxed structure and formation energy", "method": {"name": "r²SCAN", "program": "dft", "known_error": "On oxides and halides in our tests, it missed measured formation enthalpies by 0.07 eV per atom and volumes by 1% on average. Its competing phases and elements may have used any of our builds. Put on one zero, their energies agreed within 0.13 meV per atom in nine of ten, but about one magnetic run in fifty ended in another state."}, "notes": ["The hull is built from a list of measured and predicted phases of these elements, in the same method. Most of those were relaxed by a learned potential and then loosely by DFT, which in a few left the potential's cell as it was.", "In our tests the cohesive energies of 22 transition metals missed by 0.4 eV per atom on average, and a compound carries its elements' errors in proportion.", "A label such as Ca1 counts that element's sites, in the structure's order.", "The formation energy is relative to fcc Ca, fcc Cu, black As (not its usual form) and O₂ molecules.", "r²SCAN can choose the wrong magnetic order, or give one to a crystal that really has none."], "caution": "Some of these results are doubtful; see the notes after them.", "values": {"formation_energy_eV_per_atom": -1.782, "energy_above_hull_meV_per_atom": 29, "cohesive_energy_eV_per_atom": 4.66, "band_gap_eV": 1.37, "gap_is_direct": false, "least_direct_gap_eV": 1.51, "density_g_per_cm3": 4.1, "volume_Å3_per_atom": 13.51, "magnetic_order": "ferrimagnetic", "kind_of_order_is_decided_in_this_method": false, "net_moment_μB_per_formula_unit": 1.0, "dimensions_of_bonding": 3, "is_polar": true, "nearest_neighbours_Å": {"As–O": 1.65, "Cu–O": 1.89, "Ca–O": 2.26}, "neighbours": {"Ca1": "6 O (2 at 2.27, 2 at 2.31 and 2 at 2.50 Å)", "Ca2": "9 O (6 at 2.26 to 2.53 and 3 at 3.07 to 3.13 Å)", "Cu1": "4 O (2 at 1.93 and 2 at 1.94 Å) [CuO₄, with angles of 83, 88, 111 and 159°]", "Cu2": "5 O at 1.89 to 2.19 Å [1 more O at 2.85 Å]", "As1 and As2": "4 O at 1.65 to 1.73 Å [AsO₄ tetrahedron, angles 102 to 115°]", "O1, O4 and O5": "1 As at 1.69 to 1.70 Å, 1 Cu at 1.92 to 2.11 Å (As–O–Cu 120 to 129°) and 1 Ca at 2.31 to 2.46 Å", "O2": "1 As at 1.73 Å, 2 Cu at 1.93 and 2.10 Å and 1 Ca at 2.53 Å", "O3": "1 As at 1.66 Å and 1 Ca at 2.27 Å", "O6": "1 As at 1.71 Å, 1 Cu at 2.19 Å (As–O–Cu 110°) and 2 Ca at 2.50 and 2.53 Å", "O7": "1 As at 1.65 Å and 2 Ca at 2.26 and 3.11 Å", "O8": "1 As at 1.72 Å, 1 Cu at 1.89 Å (As–O–Cu 136°) and 2 Ca at 2.37 and 3.07 Å"}, "shortest_distances_of_other_pairs_Å": {"Ca–Cu": 3.34, "Ca–As": 3.35, "Cu–Cu": 3.52}, "lowest_mixture_of_other_formulas": [{"formula": "Ca2As2O7", "space_group": "P-1", "share_of_atoms": 0.423, "formation_energy_eV_per_atom": -2.277, "structure_is_by_analogy": true}, {"formula": "CaAs2O6", "space_group": "P-31m", "share_of_atoms": 0.346, "formation_energy_eV_per_atom": -1.935, "structure_is_from": "the Materials Project"}, {"formula": "CuO", "space_group": "C2/c", "share_of_atoms": 0.231, "formation_energy_eV_per_atom": -0.771, "structure_is_from": "the Materials Project"}], "energy_above_that_mixture_meV_per_atom": 29}, "measured": ["Measured on Ca3Cu3As4O16 (P21/c): volume 12.87 Å³/atom (diffraction)."], "structure": {"cell": {"a": 16.884, "b": 5.082, "c": 9.185, "beta": 116.95}, "sites": [["Ca", "2a", 0, 0, 0], ["Ca", "4c", 0.2301, 0.4949, 0.7063], ["Cu", "2b", 0, 0.5007, 0.5], ["Cu", "4c", 0.1195, 0.0185, 0.7929], ["As", "4c", 0.0955, 0.0175, 0.4335], ["As", "4c", 0.1582, 0.5065, 0.0367], ["O", "4c", 0.0032, 0.0464, 0.2528], ["O", "4c", 0.0889, 0.2273, 0.5765], ["O", "4c", 0.0967, 0.6616, 0.1079], ["O", "4c", 0.0983, 0.717, 0.5155], ["O", "4c", 0.1441, 0.6157, 0.8521], ["O", "4c", 0.1454, 0.1733, 0.0325], ["O", "4c", 0.1864, 0.1004, 0.4209], ["O", "4c", 0.2356, 0.0683, 0.8153]], "relaxed_in": "r²SCAN", "before_relaxation": {"source": "a calculated one from the Open Quantum Materials Database", "space_group": "C2", "cell": {"a": 16.726, "b": 4.999, "c": 9.044, "beta": 116.2}, "sites": [["Ca", "2a", 0, 0, 0], ["Ca", "4c", 0.2288, 0.5038, 0.7012], ["Cu", "2b", 0, 0.5201, 0.5], ["Cu", "4c", 0.12, 0.0262, 0.7914], ["As", "4c", 0.0967, 0.0385, 0.4318], ["As", "4c", 0.1567, 0.503, 0.0427], ["O", "4c", 0.0035, 0.0764, 0.2489], ["O", "4c", 0.0864, 0.2395, 0.585], ["O", "4c", 0.0931, 0.6512, 0.1206], ["O", "4c", 0.1007, 0.7214, 0.5068], ["O", "4c", 0.1421, 0.618, 0.8533], ["O", "4c", 0.1468, 0.1582, 0.04], ["O", "4c", 0.19, 0.1509, 0.427], ["O", "4c", 0.2358, 0.0669, 0.8038]]}}, "notes_on_the_results": {"notes": ["DFT reaches this structure both by itself and after a learned potential has taken the relaxation's first steps. No distortion of lower symmetry was looked for, except any that an order of spins or orbitals brings, so the crystal may be unstable against one.", "Through its 6 O, Ca1 shares edges with 2 Ca and 2 Cu, and corners with 6 As. Through its 9 O, Ca2 shares edges with 1 Ca, 3 Cu and 3 As, and corners with 4 Ca, 1 Cu and 3 As. Through its 4 O, Cu1 shares edges with 2 Ca, and corners with 2 Cu (Cu–O–Cu 122°) and 4 As. Through its 5 O, Cu2 shares edges with 3 Ca, and corners with 1 Ca, 1 Cu (Cu–O–Cu 122°) and 5 As. Through its 4 O, As1 shares an edge with 1 Ca, and corners with 3 Ca and 4 Cu. Through its 4 O, As2 shares edges with 2 Ca, and corners with 3 Ca and 3 Cu.", "Another structure of this formula, a measured one (COD 2002708) in space group P2_1/c, lies 22 meV per atom below the crystal. That structure has a formation energy of −1.804 eV per atom and 13.2 Å³ per atom, and is listed with 52 atoms in its primitive cell. On its own mesh of k-points, that structure's gap is 1.5 eV in r²SCAN (a full calculation may find another magnetic order, and a gap that differs by about 1 eV).", "The magnetic order is undecided, since the lowest states are too close to rank with confidence.", "The gap depends on the order: in r²SCAN and on the same k-points, another state, with opposed spins and no net moment, has a gap that is 0.12 eV wider.", "The band gap is indirect, from the zone-boundary point k = (0.5, 0.5, 0) to the zone-boundary point k = (1, 0, −0.5). Both edges of the gap belong to the minority spin. The least direct gap within one spin lies at a point near k = (0.86, 0.47, −0.37). Here k is in the reciprocal axes of the conventional cell.", "Without a U, the gap in r²SCAN of a compound with moments on an open d shell can be several times too narrow."]}, "run_times": {"relaxation_and_ground_state": ["The learned potential PET-MAD, first guess at the structure, which DFT may not use (26 atoms): 14 s on 4 vCPUs (AMD EPYC).", "r²SCAN single point, 20 runs (spin-polarised): from 10 s (26 atoms, 36 k-points, light settings) to 2.3 min (52 atoms, 60 k-points) on 16 vCPUs, summing to 9.3 min.", "r²SCAN single point (26 atoms, 36 k-points, light settings): 20 s on 4 vCPUs (Intel Xeon).", "r²SCAN relaxation, 4 runs (spin-polarised): from 22 s (26 atoms, 24 k-points, 6 steps) to 41 s (52 atoms, 18 k-points, 5 steps) on 16 vCPUs, summing to 1.9 min.", "r²SCAN single point with band energies, 2 runs (26 atoms, 120 k-points, spin-polarised): 67 s (bands at 54 k-points) and 95 s (bands at 88 k-points) on 16 vCPUs (AMD EPYC).", "Together these used 3.7 vCPU-hours."]}}